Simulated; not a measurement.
{"property": "core-level binding energies and their shifts (XPS)", "surface": "bare TiN(100)", "species": "C2H2 (acetylene), adsorbed whole. 2 of its C are each bonded to 1 Ti of the surface.", "structure_from": "r²SCAN+rVV10 in our DFT code relaxed it, after a search with a learned potential. It's the lowest structure found in which the adsorbate stays whole, and its reactions, which may lead lower, weren't searched for. In that functional it lies at -0.97 eV from the clean slab and the free adsorbate.", "series": ["Core levels after adsorption of the C2 hydrocarbons on bare TiN(100), changing the order of the C–C bond", "Core levels after adsorption of C2H2 on the metals, nitrides and oxides that meet in selective deposition, changing the surface"], "slab": "The slab was cut from the bulk crystal, with 4 atomic layers. The lowest 2 are held at the bulk's places. Here its cell has 52 Ti, 52 N, 2 C and 2 H in all, on 1.16 nm², which makes 0.86 of the added species per nm².", "definition": "A binding energy is the energy that takes one electron out of that atom's core shell, with the other electrons relaxed and the nuclei held, as in the main line of an X-ray photoelectron spectrum (XPS). It counts from the Fermi level. For a shift from a gas, the clean face's work function is added. A shift is this line less the other, so that a positive one is a higher binding energy. Its initial-state part is the change in the depth of the shell's Kohn–Sham level without a hole, and its final-state part is the rest, which is negative where the hole is better screened. Satellites, multiplets and vibrations are left out.", "method": "Plane-wave PAW DFT in VASP 6.6.1, in r²SCAN, RPBE and PBEsol, all on that one structure, with a cutoff of 450 eV, real-space projectors, Gaussian smearing of 0.15 eV, a Γ-centred 3×3 mesh, and the Coulomb kernel cut off across the vacuum. The PAW files are Ti_sv, N_GW, C and H. Each energy is the difference of two self-consistent total energies, with and without the hole (ΔSCF). The hole is spherical and has no spin, and the rest of the core is frozen. The runs have no spin. The electron goes to the Fermi level. Our own classical correction, for a charge and its mirror image with the calculated dipole, takes out the repulsion of the hole's periodic images. Charges are Bader's, from critic2, and count the hole's own. They're only a rough guide to a shift, since a hole makes its atom's basin swell, and the border between two atoms of one element moves easily. So a species' gain of Bader electrons overstates what the hole draws from the slab, most of all where its atom is bonded to the surface. A bond here is a distance within about 0.4 Å of the sum of two covalent radii.", "scale": "The calculation gives only differences, so each functional is made to match one measured line of each element, which no shift depends on: C 1s at 290.84 eV in CH4 gas (as given by Wang and Chong, 2025); Ti 2p3/2 at 453.8 eV from the Fermi level in titanium (as given by the X-Ray Data Booklet); N 1s at 405.52 eV in NH3 gas (as given by Jana and Herbert, 2023).", "known_errors": "Our lab check was on faces of metals, clean and with atoms or small molecules. r²SCAN missed 19 measured shifts of the substrate's own top atoms by 0.07 eV on average, or 20% of their mean size (RPBE by 0.06 eV and PBEsol by 0.06 eV), and by 0.1 at most, and had the right sign in 15 of the 15 of 0.2 eV or more. It missed 34 binding energies by 0.20 eV on average, or 0.05% (RPBE by 0.26 eV and PBEsol by 0.27 eV), and by 0.7 at most. In a change of those from one species or surface to another it missed by 0.29 eV, or 23% of the changes' mean size. That met our own marks. It had no case like this one, with such a species on this sort of substrate, so these values' errors may be larger. The scale of Ti is set in a metallic crystal, and carries over to other materials less well. On such scales r²SCAN's binding energies of gases were off from measurements by -0.1 to +0.1 eV for Sn, -1.2 to -0.3 eV for Ti, -1.1 to -0.3 eV for Cr, +0.3 to +0.4 eV for Fe and +0.2 to +0.9 eV for Co (at most 0.3%), and no other element was tested. A distance between such a line and another element's has that error too, and shifts between like compounds should be surer. On the molecules by which we chose the PAW files, r²SCAN's shifts differed on average from those of all-electron PySCF, whose whole core relaxes, by 0.05 eV for C (1%; 10 molecules; 0.03 eV in the final-state part alone), 0.09 eV for Ti (3%; 3 molecules; 0.10 eV in the final-state part alone) and 0.04 eV for N (1%; 8 molecules; 0.02 eV in the final-state part alone). In tests on Al, Cu or Ru, a line moved by 0.02 eV on average and 0.07 at most with the holes twice as far apart, at the same coverage (6 holes, in PBEsol); by 0.01 eV on average and 0.02 at most with a finer k-mesh (6 holes, in PBEsol); by 0.04 eV on average and 0.14 at most with a cutoff of 600 eV and exact projectors (6 holes, in r²SCAN). At the top of a tall species the holes' distance moved one by 0.11 eV. No thicker slab of a metal was tested. No shift of a surface species from a free molecule was checked against measurements, and such a one also has the error of the face's vacuum level. The lines are for this coverage, and include the field of the species in the other cells. In three PBEsol tests outside metals, a quarter of the coverage moved a line by 0.14 to 0.37 eV, or 14 to 27% of the species' change to the vacuum level. A line also depends on its structure: bonds 0.02 Å shorter moved one molecule's Hf 4f by 0.22 eV.", "substrate": {"about": "Its own lines are of a hole in a supercell of 128 atoms of the bulk crystal, at the slab's calculated lattice. The scales' crystals have lattices of their own, so even a pure metal's line can differ a little from the one that sets its scale.", "binding_energy_eV": {"Ti 2p3/2": {"r²SCAN": 454.73, "RPBE": 454.75, "PBEsol": 454.76}, "N 1s": {"r²SCAN": 397.22, "RPBE": 397.22, "PBEsol": 397.43}}, "clean_face's_work_function_eV": {"r²SCAN": 2.71, "RPBE": 2.63, "PBEsol": 2.91}, "work_function_with_the_species_in_r²SCAN_eV": 3.37}, "lines": [{"line": "C 1s", "atom": "C1", "which_is": "C in C2H2, bonded to H and C, and to Ti of the surface", "atoms_like_it_with_itself": 2, "bond_lengths_ang": {"H": [1.1], "C": [1.35], "surface Ti": [2.16]}, "height_over_the_clean_face's_outermost_heavy_atom_ang": 2.1, "binding_energy_eV": {"r²SCAN": 282.36, "RPBE": 282.35, "PBEsol": 282.48}, "shifts": [{"from": "free C2H2's C bonded to H and C", "eV": {"r²SCAN": -6.29, "RPBE": -6.32, "PBEsol": -6.08}, "initial-state_part_in_r²SCAN_eV": -2.22, "final-state_part_in_r²SCAN_eV": -4.07}], "in_r²SCAN": {"bader_charge_without_and_with_the_hole_e": [-0.51, -1.3], "species'_gain_of_bader_electrons_with_the_hole": 0.78, "correction_for_the_hole's_images_already_included_eV": -0.02}}, {"line": "Ti 2p3/2", "atom": "Ti2", "which_is": "surface Ti bonded to 5 N, and to C of the species", "atoms_like_it_with_itself": 2, "bond_lengths_ang": {"N": [2.11, 2.11, 2.16, 2.17, 2.26], "species C": [2.16]}, "height_over_the_clean_face's_outermost_heavy_atom_ang": 0.1, "binding_energy_eV": {"r²SCAN": 455.02, "RPBE": 454.95, "PBEsol": 454.9}, "shifts": [{"from": "the substrate's own line", "eV": {"r²SCAN": 0.29, "RPBE": 0.19, "PBEsol": 0.15}, "initial-state_part_in_r²SCAN_eV": 0.24, "final-state_part_in_r²SCAN_eV": 0.05}], "in_r²SCAN": {"bader_charge_without_and_with_the_hole_e": [1.91, 1.53], "correction_for_the_hole's_images_already_included_eV": 0.0}}], "agreement_of_the_functionals": {"shifts_whose_sign_they_agree_on": 2, "shifts_whose_sign_they_disagree_on": 0, "their_mean_span": "0.19 eV, or 6% of the shifts' mean size"}, "clean_face's_top_atoms'_binding_energies_in_r²SCAN_eV": ["Ti bonded to 5 N, 0.2 Å deep: 454.80", "Ti bonded to 6 N, 2.2 Å deep: 454.55"], "structure": {"about": "In Å, with z along the outward normal. The atoms with lines are numbered, and the rest of the species and the slab's nearest atoms follow.", "cell_ang": [[10.77, 0.0, 0.0], [0.0, 10.77, 0.0], [0.0, 0.0, 20.0]], "atoms": ["C1 0.00 0.00 0.00", "Ti2 0.45 0.68 -1.99", "C -0.75 -1.12 0.00", "H -1.07 -1.59 0.94", "H 0.32 0.47 0.94", "N 0.03 2.75 -2.11", "N 2.52 1.09 -2.12", "Ti -1.21 -1.80 -1.99", "N 0.91 -1.42 -2.25", "N -1.66 0.30 -2.25", "N 0.45 0.68 -4.25", "Ti 2.10 3.16 -2.26", "Ti 2.94 -0.98 -2.28", "Ti -2.04 2.34 -2.28", "Ti 2.49 1.09 -4.28", "Ti 0.04 2.72 -4.28", "Ti 0.83 -1.37 -4.28", "Ti -1.59 0.25 -4.28", "N -3.27 -2.21 -2.12", "N -0.79 -3.87 -2.11"]}, "run_times": ["the ground state of a slab in VASP, in PBEsol and then RPBE and then r²SCAN (108 atoms): 2,266 s on 16 vCPUs (Intel Xeon).", "a core hole of a slab in VASP, in PBEsol and then RPBE and then r²SCAN, 2 runs (108 atoms): 3,052 to 3,802 s each on 16 vCPUs (AMD EPYC)."]}